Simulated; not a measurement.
{"material": "amorphous C₄₉H₂₄Si₁₇N₁₀ at 1.893 g/cm³", "family": "covalent amorphous films", "design": {"base": "C", "second": "N", "second_percent": 10, "third": "Si", "third_percent": 17, "fourth": "H", "fourth_percent": 24, "packing": 70}, "nominal_atomic_percent": {"C": 49.0, "H": 24.0, "N": 10.0, "Si": 17.0}, "method": "One cell of this glass, which learned potentials quenched from the melt and DFT then relaxed. One cell's values scatter about the glass's. Springs hindered gas molecules from forming while it was hot, and where there is Si they also hinder any O from bonding to C or H. The density is an input. So fast a quench leaves far more dangling bonds than a real film has, and the composition may really crystallise or unmix. VASP then calculated the cells in r²SCAN+rVV10 at one k-point, without spin. A cell counts as relaxed if no force is over 0.15 eV/Å. A learned potential proposes how the ions follow a strain or a field, and directions in which it slides are pinned. That can leave one cell's modulus a fifth too high. The moduli are Voigt's averages, an upper bound. Neighbours are counted within 0.4 Å of the sum of their covalent radii but not across four-membered rings, and their means are over the atoms other than hydrogen. The mean bond length averages each kind of bond's median, and leaves out bonds to hydrogen. The formation energy is from the elements' crystals and molecules, whose runs had their own cutoff and k-meshes, with no correction. The electrons' responses are plain r²SCAN's. The spectrum is of independent electrons on a finer mesh, with the empty bands raised by HSE06's shift. The index is at 633 nm, from ε∞ in a finite field, with that spectrum's dispersion. A defect's absorption can pull a cell's index below √ε∞.", "check_against_measurements": {"summary": "Against measurements on deposited films, at their measured densities, this method's mean error, and its root-mean-square error in a change, were: Young's modulus 15% high and 31% (9 cases, and 4 with no value); index 31% high and 76% (10 cases, and 7 with no value); dielectric constant κ 4% low and 23% (13 cases, and 1 with no value). Over amorphous materials of all sorts, they were 1% high and 2% for 50 bond lengths, and 1% high and 13% for 53 coordination numbers. The index did no better than predicting no change. No formation energy or thermal conductivity was compared.", "properties": {"Young's modulus": {"bar": "missed, with an error in a change of 31%, against a bar of 22% and 143% for predicting no change", "least_change_taken_as_resolved": "37%"}, "dielectric constant κ": {"bar": "missed, with an error in a change of 23%, against a bar of 15% and 40% for predicting no change", "least_change_taken_as_resolved": "27%"}, "mean bond length": {"bar": "missed, with an error in a change of 2.7% among films, against a bar of 2% and 22% for predicting no change", "least_change_taken_as_resolved": "4%"}, "mean coordination number": {"bar": "missed, with an error in a change of 13% (15% among films), against a bar of 10% and 69% for predicting no change", "least_change_taken_as_resolved": "17%"}}, "failed": {"refractive index": "an error in a change of 76%, against a bar of 3.5% and 18% for predicting no change"}}, "atoms_in_the_cell": {"C": 58, "H": 28, "N": 12, "Si": 20}, "density_g_per_cm3": 1.893, "youngs_modulus_gpa": 96.292, "mean_coordination": 3.289, "mean_bond_length_angstrom": 1.645, "formation_energy_ev_per_atom": 0.063, "pressure_gpa": -0.605, "bulk_modulus_gpa": 65.25, "shear_modulus_gpa": 38.392, "hse06_gap_between_levels_at_gamma_ev": 0.591, "failures": ["It gave no response to a field. Its ε∞ was very uneven or far too large, as a level in the gap can make it, and is left out."], "structure_from_the_learned_potential": {"cubic_cell_side_angstrom": 10.846, "positions_angstrom": {"C": [[5.756, 5.799, 5.078], [5.506, 7.099, 4.494], [0.24, 0.564, 4.02], [8.294, 8.941, 5.792], [8.344, 0.721, 3.065], [8.476, 5.461, 1.129], [8.444, 2.467, 0.445], [3.695, 8.727, 7.484], [5.129, 4.04, 7.446], [0.506, 6.986, 6.377], [1.595, 7.062, 1.284], [3.87, 6.167, 2.97], [10.525, 1.233, 0.148], [0.953, 5.593, 6.598], [10.814, 1.098, 2.762], [6.623, 5.678, 6.245], [10.077, 10.618, 4.59], [8.985, 6.456, 6.994], [7.403, 7.876, 5.776], [2.87, 4.187, 3.925], [2.025, 8.306, 9.974], [10.027, 7.346, 6.433], [10.261, 1.185, 9.539], [0.604, 4.089, 1.176], [6.882, 9.404, 8.917], [5.314, 3.224, 4.71], [5.036, 4.704, 4.59], [9.475, 1.152, 2.316], [7.686, 10.108, 5.086], [6.444, 9.536, 4.466], [1.581, 8.029, 6.18], [4.143, 4.156, 8.554], [5.623, 10.344, 3.497], [9.014, 7.751, 2.022], [9.415, 1.629, 0.934], [8.708, 10.778, 4.188], [10.562, 9.539, 5.407], [4.371, 9.149, 8.58], [1.518, 0.65, 4.718], [4.628, 7.221, 3.412], [8.22, 9.671, 9.282], [10.398, 2.495, 8.753], [1.951, 10.371, 5.365], [9.377, 6.369, 1.587], [2.294, 8.36, 7.502], [9.333, 5.54, 7.954], [6.306, 8.217, 4.91], [3.952, 4.98, 3.716], [1.877, 3.68, 4.494], [0.569, 3.366, 8.902], [1.185, 7.741, 0.029], [9.623, 8.64, 5.951], [1.072, 9.297, 5.57], [1.54, 8.347, 8.629], [6.162, 4.942, 7.356], [5.929, 2.7, 3.623], [7.657, 6.648, 6.38], [5.697, 9.742, 8.596]], "H": [[4.633, 10.579, 3.905], [1.004, 5.914, 9.284], [8.992, 7.819, 3.115], [9.725, 8.51, 1.687], [10.103, 4.801, 4.506], [6.478, 5.413, 8.29], [1.513, 10.292, 1.347], [2.046, 5.551, 6.586], [8.835, 4.454, 0.911], [4.2, 8.721, 6.52], [8.014, 8.016, 1.664], [0.481, 8.142, 8.511], [5.392, 9.762, 2.596], [6.169, 3.47, 2.878], [2.91, 10.371, 5.873], [4.589, 8.156, 2.872], [10.588, 3.468, 1.367], [8.383, 9.421, 10.337], [8.812, 2.995, 10.403], [8.534, 4.967, 8.409], [8.677, 3.483, 6.605], [0.083, 0.449, 9.063], [3.404, 4.93, 8.262], [7.518, 1.957, 5.226], [2.346, 7.618, 5.506], [1.651, 7.731, 2.152], [8.926, 9.108, 8.661], [0.15, 7.601, 10.554]], "N": [[5.661, 1.446, 1.173], [2.623, 1.788, 0.992], [8.645, 1.003, 7.283], [3.284, 4.593, 0.469], [6.956, 1.442, 9.463], [6.126, 4.04, 10.807], [3.969, 10.137, 0.568], [1.768, 2.964, 9.559], [5.735, 1.182, 6.906], [3.065, 2.237, 6.851], [4.207, 1.431, 9.464], [0.142, 2.716, 6.058]], "Si": [[3.27, 6.16, 1.23], [2.072, 3.362, 0.417], [7.322, 0.886, 6.184], [5.092, 6.989, 10.798], [5.596, 0.837, 8.614], [8.489, 0.701, 8.994], [4.078, 0.93, 0.416], [0.274, 5.746, 1.491], [1.125, 0.861, 1.278], [4.626, 4.764, 10.222], [6.683, 2.358, 0.114], [3.726, 8.979, 10.296], [3.161, 2.572, 8.614], [4.795, 2.577, 6.366], [0.341, 4.289, 5.36], [9.605, 2.455, 7.087], [0.263, 5.123, 8.295], [1.782, 2.19, 5.651], [6.725, 5.52, 0.653], [6.392, 1.068, 2.771]]}}, "structure_relaxed_by_dft": {"cubic_cell_side_angstrom": 10.846, "positions_angstrom": {"C": [[5.74, 5.826, 5.104], [5.5, 7.117, 4.493], [0.256, 0.564, 3.991], [8.295, 8.977, 5.798], [8.356, 0.78, 3.055], [8.554, 5.529, 0.862], [8.449, 2.508, 0.449], [3.71, 8.736, 7.434], [5.103, 4.037, 7.424], [0.49, 7.009, 6.404], [1.607, 7.067, 1.264], [3.894, 6.17, 2.945], [10.538, 1.223, 0.136], [0.96, 5.616, 6.659], [10.834, 1.112, 2.741], [6.6, 5.703, 6.267], [10.085, 10.634, 4.577], [8.956, 6.485, 7.025], [7.386, 7.918, 5.813], [2.842, 4.235, 3.886], [2.079, 8.326, 9.963], [10.018, 7.383, 6.485], [10.274, 1.169, 9.518], [0.613, 4.069, 1.248], [6.953, 9.441, 8.836], [5.293, 3.237, 4.68], [5.013, 4.72, 4.615], [9.493, 1.193, 2.302], [7.704, 10.123, 5.052], [6.458, 9.542, 4.435], [1.575, 8.034, 6.175], [4.094, 4.156, 8.532], [5.666, 10.331, 3.432], [8.934, 7.459, 2.471], [9.442, 1.66, 0.916], [8.717, 10.803, 4.162], [10.56, 9.567, 5.426], [4.425, 9.126, 8.522], [1.534, 0.651, 4.685], [4.649, 7.238, 3.392], [8.278, 9.656, 9.21], [10.38, 2.478, 8.743], [1.952, 10.377, 5.365], [9.379, 6.316, 1.611], [2.31, 8.366, 7.486], [9.289, 5.538, 7.963], [6.302, 8.24, 4.917], [3.963, 4.995, 3.697], [1.888, 3.7, 4.503], [0.538, 3.364, 8.902], [1.22, 7.799, 0.026], [9.619, 8.693, 6.003], [1.076, 9.306, 5.564], [1.566, 8.379, 8.623], [6.139, 4.955, 7.367], [5.925, 2.73, 3.592], [7.629, 6.695, 6.416], [5.748, 9.704, 8.54]], "H": [[4.63, 10.503, 3.772], [0.855, 5.932, 9.404], [9.028, 7.205, 3.536], [9.56, 8.348, 2.315], [10.136, 4.85, 4.51], [6.464, 5.383, 8.322], [1.526, 10.247, 1.388], [2.056, 5.573, 6.631], [9.019, 4.696, 0.331], [4.183, 8.746, 6.451], [7.889, 7.732, 2.287], [0.497, 8.19, 8.522], [5.523, 9.756, 2.501], [6.197, 3.511, 2.863], [2.903, 10.397, 5.893], [4.598, 8.176, 2.85], [10.585, 3.471, 1.483], [8.503, 9.419, 10.258], [8.787, 3.009, 10.372], [8.487, 4.939, 8.387], [8.674, 3.532, 6.574], [0.031, 0.384, 9.02], [3.344, 4.927, 8.246], [7.484, 1.968, 5.191], [2.328, 7.588, 5.5], [1.658, 7.709, 2.161], [9.021, 9.245, 8.515], [0.166, 7.738, 10.57]], "N": [[5.663, 1.459, 1.151], [2.619, 1.74, 0.985], [8.614, 1.038, 7.262], [3.266, 4.55, 0.48], [6.928, 1.434, 9.443], [6.116, 4.036, 10.75], [4.03, 10.123, 0.525], [1.735, 2.968, 9.567], [5.703, 1.175, 6.872], [3.037, 2.243, 6.828], [4.173, 1.419, 9.443], [0.13, 2.726, 6.04]], "Si": [[3.259, 6.122, 1.225], [2.052, 3.312, 0.439], [7.295, 0.89, 6.154], [5.076, 6.942, 10.779], [5.565, 0.865, 8.58], [8.472, 0.754, 8.976], [4.084, 0.919, 0.4], [0.295, 5.744, 1.468], [1.121, 0.817, 1.263], [4.577, 4.733, 10.193], [6.706, 2.355, 0.099], [3.817, 8.939, 10.277], [3.121, 2.582, 8.606], [4.762, 2.601, 6.344], [0.364, 4.326, 5.389], [9.589, 2.481, 7.065], [0.234, 5.135, 8.322], [1.761, 2.177, 5.626], [6.755, 5.495, 0.558], [6.408, 1.098, 2.753]]}}, "run_times": ["melt and quenches on learned NEPs in LAMMPS, and an anneal on PET-MAD-S 1.6, 6 runs (118 to 123 atoms): 3,474 to 4,091 s each on 4 vCPUs (Intel Xeon).", "r²SCAN+rVV10 relaxation in VASP, 6 runs (118 to 123 atoms): 332 to 1,405 s each on 16 vCPUs (AMD EPYC, Intel Xeon).", "r²SCAN response to a field in VASP, with no result, 2 runs: 61 to 2,512 s each on 16 vCPUs (Intel Xeon).", "r²SCAN+rVV10 elastic constants in VASP, 6 runs (118 to 123 atoms): 622 to 1,808 s each on 16 vCPUs (AMD EPYC, Intel Xeon).", "HSE06 levels in VASP, 4 runs (118 to 123 atoms): 83 to 126 s each on 16 vCPUs (AMD EPYC, Intel Xeon).", "r²SCAN optical spectrum in VASP, 4 runs (118 to 123 atoms): 294 to 738 s each on 16 vCPUs (Intel Xeon).", "r²SCAN response to a field in VASP, 2 runs (118 to 123 atoms): 1,081 to 1,353 s each on 16 vCPUs (Intel Xeon).", "r²SCAN+rVV10 force constants in VASP, 2 runs (118 to 123 atoms): 641 to 894 s each on 16 vCPUs (AMD EPYC).", "a step, with no result: 10,298 s on 16 vCPUs (AMD EPYC)."]}